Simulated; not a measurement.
{"formula": "HfCuAu4", "space_group": "C2/m", "property": "Mössbauer parameters", "of": {"nucleus": "197Au"}, "method": {"name": "r²SCAN", "program": "dft", "known_error": "Those of linear gold(I) were 11 to 38% too small, and those of square-planar gold(III) up to 1.9 mm/s off, most of all where the measured one is near zero."}, "notes": ["Spin–orbit coupling is left out, which can move the gradients at and beside Hf and Au. In our tests it moved some heavy elements' by next to nothing, and Bi's in Bi₂Se₃ by over half.", "Where the asymmetry is near 1, the signs and Vzz's axis say little.", "The line was fitted to shifts from −1.47 to +2.45 mm/s, so one outside that range may be further off."], "structure": {"cell": {"a": 4.895, "b": 8.644, "c": 4.917, "beta": 98.41}, "sites": [["Hf", "2a", 0, 0, 0], ["Cu", "2d", 0, 0.5, 0.5], ["Au", "4g", 0, 0.3371, 0], ["Au", "4h", 0, 0.1635, 0.5]], "relaxed_in": "r²SCAN", "starting_structure": "a calculated one from the Alexandria database"}, "values": {"sites": {"Au1": {"isomer_shift_mm_per_s": null, "quadrupole_splitting_mm_per_s": -1.01, "Vzz_1e21_V_per_m2": -9.17, "asymmetry": 0.49, "Vzz_axis": "along b (along its bonds to Au and Hf)"}, "Au2": {"isomer_shift_mm_per_s": null, "quadrupole_splitting_mm_per_s": 1.09, "Vzz_1e21_V_per_m2": 9.19, "asymmetry": 0.86, "Vzz_axis": "along c"}}}, "ground_state": {"method": "r²SCAN", "program": "dft", "energy_above_hull_meV_per_atom": 63, "magnetic_order": "none"}, "notes_on_the_results": {"notes": ["The parameters are for atoms at rest. Velocities are for the γ ray of 77.3 keV. The splitting has the sign of eQVzz, for the ground level's tabulated quadrupole moment Q of +547 mb (Stone, IAEA, INDC(NDS)-0833, 2021). A site's number counts its element's sites in the structure's order.", "At Au1 the isomer shift comes out as +3.48 mm/s.", "At Au2 the isomer shift comes out as +2.09 mm/s.", "By Löwdin's projections in the DFT code, Au1's d orbitals hold 9.62 electrons, and dxy + dx²−y² − (dxz + dyz)/2 − dz² is +0.04, with z along the axis of Vzz; Au2's d orbitals hold 9.67 electrons, and dxy + dx²−y² − (dxz + dyz)/2 − dz² is +0.07, with z along the axis of Vzz. These counts move charge from anions to cations, so they compare only between sites with like neighbours, and to about 0.03 electron. A positive imbalance makes Vzz more positive, but uneven p orbitals, which aren't counted, often outweigh it.", "The isomer shift is against a source in Pt, from the density at the nucleus by a straight line that is fitted to the measured shifts of 12 sites. It misses those by nearly a fifth of their range, so the shift isn't given as a value."]}, "run_times": {"this_property": ["r²SCAN single point with electric field gradients (6 atoms, 4,125 k-points): 1.9 min on 16 vCPUs (Intel Xeon).", "r²SCAN single point with electric field gradients on a coarser k-mesh as a check (6 atoms, 13×13×13 k-mesh): 2.5 min on 4 vCPUs (Intel Xeon).", "r²SCAN single point (6 atoms, 864 k-points): 59 s on 4 vCPUs (AMD EPYC).", "Together these used 45 vCPU-minutes."]}}